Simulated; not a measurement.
{"formula": "PdSe", "space_group": "P4_2/mbc", "property": "point defect", "of": {"defect": "Se vacancy", "site": ["Se", "8g", 0.4036, 0.9036, 0.25]}, "method": {"name": "HSE06 supercell at one k-point, with the atoms held where r²SCAN left them after a search in PBEsol, and corrected for its size", "program": "VASP 6.6.1, with our DFT code for the band gap and the permittivities, and pydefect 0.10.1 for the correction", "known_error": "Seven anion vacancies' levels were 0.5 eV from measured ones on average."}, "notes": ["Charges from +2 to 0 were calculated, in a supercell of 96 atoms whose images lie 13.7 Å apart. There, at one mean-value k-point, away from Γ, VASP relaxed eight defect structures with PBEsol, and then, with r²SCAN, the best at each charge that the defect held. A relaxation stops, often at its first step in the second functional, once it is predicted to gain under 4 meV more in the first or 8 meV in the second, and that gain is counted. One that runs out of steps may have up to 50 meV left. The size correction (after Kumagai and Oba) uses a static permittivity of 20 to 21 by axis, from our DFT code's perturbation theory with r²SCAN. That functional gives this crystal a direct gap of only 0.50 eV, so the permittivity is a rough one, from a coarse k-mesh that avoids the points of high symmetry. Of two sites it is on the one that is lowest at a charge of +2, by 0.05 eV in PBEsol. Its other charges were started only there, and on another site its levels may differ."], "caution": "Some of these results are doubtful; see the notes after them.", "values": {"host_band_gap_eV": 0.92, "stable_charges": null, "transition_levels": [{"charges": "+2/0", "above_valence_band_eV": null, "below_conduction_band_eV": null}]}, "structure": {"cell": {"a": 11.688, "c": 7.057}, "sites": [["Pd", "8g", 0.1128, 0.6128, 0.25], ["Pd", "8h", 0.0448, 0.1303, 0], ["Pd", "8h", 0.2314, 0.3578, 0], ["Se", "8g", 0.4036, 0.9036, 0.25], ["Se", "16i", 0.1103, 0.823, 0.2245]], "relaxed_in": "r²SCAN", "starting_structure": "a measured one from the Crystallography Open Database"}, "ground_state": {"method": "r²SCAN", "program": "our DFT code", "energy_above_hull_meV_per_atom": 0, "magnetic_order": "none"}, "notes_on_the_results": {"notes": ["VASP then ran HSE06 on two of the defect's structures and on the perfect cell, with the atoms held. Those are the states that were stable in r²SCAN or might become so, and the hybrid hasn't tested any other charge. The valence-band top is the perfect cell's highest level, moved by r²SCAN's step from its k-point to the true top, and the gap of 0.9 eV is HSE06's by our DFT code.", "As the Fermi level rises through the gap, the defect's charge seems to go from +2 to 0. (+2/0) isn't settled: at a charge of +1, not every starting structure settled in the search for a distortion that traps its electron. Whatever that state's energy, the charges +2 and 0 cross 0.27 eV above the valence-band top and 0.64 eV below the conduction-band bottom. The charge of 0 may not be stable at all, since the state at a charge of +1 may lie lower. No negative state was found to be stable in the gap.", "Counting from the valence-band top, the study from r²SCAN's energies, in the same gap, has no level in the gap.", "At a charge of +2, its 4 nearest Pd (at first 2.43 to 2.45 Å away) move about 0.05 Å inwards. At a charge of 0, its 4 nearest Pd (at first 2.43 to 2.45 Å away) move about 0.2 Å inwards.", "At a charge of +2 a carrier has a wide orbital, which in so small a cell gains up to 0.07 eV too much by exchange with itself, so it may be bound that much less.", "No run was made at a negative charge, since the search stops where PBEsol shows no level of the defect's own for more electrons, so such a state isn't ruled out. Not every starting structure settled in the search for a distortion that traps an electron at a charge of +2, so a lower state at a charge of +1 may have been missed.", "Another form of this crystal is 1 meV per atom lower, so this one may be unstable to a distortion that this supercell can't hold.", "The remaining notes are on the crystal's structure and ground state.", "In r²SCAN, a gap as narrow as this crystal's is often half the real one, or less."]}, "run_times": {"this_property": ["Our DFT code, r²SCAN single point (48 atoms, 12 k-points): 3.4 min on 4 vCPUs (AMD EPYC 7R43).", "Our DFT code, HSE06 single point with band energies (48 atoms, 4 k-points, bands at 6 k-points): 9.0 min on 32 vCPUs (AMD EPYC).", "Our DFT code, HSE06 single point (48 atoms, 4 k-points): 3.1 min on 32 vCPUs (AMD EPYC).", "Our DFT code, r²SCAN single point with band energies (48 atoms, 36 k-points, bands at 4 k-points): 2.7 min on 4 vCPUs (Intel Xeon Platinum 8259CL).", "Our DFT code, r²SCAN DFPT permittivity and Born charges with their ground state (48 atoms, 8 k-points): 33 min on 16 vCPUs (AMD EPYC).", "Our DFT code, r²SCAN DFPT Γ-point phonons with their ground state (48 atoms, 8 k-points): 13 min on one H100 GPU.", "pydefect, finite-size charge corrections, 8 runs: 2 to 3 s each on 4 vCPUs, summing to 20 s.", "Its runs, timed or not, include those on the perfect crystal, and the semilocal search for the defect's structures."]}}